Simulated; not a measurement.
{"formula": "Hf2NbGa2", "space_group": "P4/mbm", "property": "relaxed structure and formation energy", "method": {"name": "r²SCAN", "program": "dft", "known_error": "On alloys and other crystals with few anions or none in our tests, it missed measured formation enthalpies by 0.05 eV per atom and volumes by 1.5% on average. Its competing phases and elements may have used any of our builds. Put on one zero, their energies agreed within 0.13 meV per atom in nine of ten, but about one magnetic run in fifty ended in another state."}, "notes": ["A learned potential took the relaxation's first steps, and DFT finished it. No distortion of lower symmetry was looked for, except any that an order of spins or orbitals brings, so the crystal may be unstable against one.", "The values with spin–orbit coupling rest on a further run, with no atom moved and the spins started along c. All the others leave it out.", "The hull is built from a list of measured and predicted phases of these elements, in the same method. Most of those were relaxed by a learned potential and then loosely by DFT, which in a few left the potential's cell as it was.", "In our tests the cohesive energies of 22 transition metals missed by 0.4 eV per atom on average, and a compound carries its elements' errors in proportion.", "The states at the Fermi level are averaged over about 0.1 eV.", "The formation energy is relative to hcp Hf, bcc Nb and α-Ga.", "Our list of phases has no other structure of this formula, so none was compared."], "caution": "Some of these results are doubtful; see the notes after them.", "structure": {"cell": {"a": 7.089, "c": 3.651}, "sites": [["Hf", "4g", 0.1778, 0.6778, 0], ["Nb", "2b", 0, 0, 0.5], ["Ga", "4h", 0.3754, 0.8754, 0.5]], "relaxed_in": "r²SCAN", "before_relaxation": {"source": "a calculated one from the Alexandria database", "space_group": "P4/mbm", "cell": {"a": 7.114, "c": 3.67}, "sites": [["Hf", "4g", 0.178, 0.678, 0], ["Nb", "2b", 0, 0, 0.5], ["Ga", "4h", 0.3749, 0.8749, 0.5]]}}, "values": {"formation_energy_eV_per_atom": -0.493, "energy_above_hull_meV_per_atom": 57, "cohesive_energy_eV_per_atom": 5.46, "band_gap_eV": 0.0, "states_at_fermi_level_per_eV_per_atom": 0.7, "unenhanced_sommerfeld_coefficient_mJ_per_K2_per_mol_of_atoms": 1.64, "density_g_per_cm3": 10.67, "volume_Å3_per_atom": 18.34, "magnetic_order": "antiferromagnetic", "kind_of_order_is_decided_in_this_method": true, "net_moment_μB_per_formula_unit": 0.0, "formation_energy_with_spin_orbit_eV_per_atom": -0.494, "band_gap_with_spin_orbit_eV": 0.0, "states_at_fermi_level_with_spin_orbit_per_eV_per_atom": 0.7, "dimensions_of_bonding": 3, "is_polar": false, "nearest_neighbours_Å": {"Ga–Ga": 2.5, "Hf–Ga": 2.69, "Nb–Ga": 2.8}, "neighbours": {"Hf": "6 Ga (2 at 2.69 and 4 at 2.84 Å), 4 Nb at 3.18 Å and 7 Hf (1 at 3.56, 2 at 3.65 and 4 at 3.69 Å)", "Nb": "4 Ga at 2.80 Å and 8 Hf at 3.18 Å", "Ga": "1 Ga at 2.50 Å, 6 Hf (2 at 2.69 and 4 at 2.84 Å) and 2 Nb at 2.80 Å"}, "shortest_distances_of_other_pairs_Å": {"Nb–Nb": 3.65}, "lowest_mixture_of_other_formulas": [{"formula": "Hf3Nb2Ga3", "space_group": "P6_3/mcm", "share_of_atoms": 0.8, "formation_energy_eV_per_atom": -0.536, "structure_is_from": "the Materials Project"}, {"formula": "HfGa", "space_group": "I4_1/amd", "share_of_atoms": 0.2, "formation_energy_eV_per_atom": -0.604, "structure_is_by_analogy": true}], "energy_above_that_mixture_meV_per_atom": 57}, "notes_on_the_results": {"notes": ["The HfGa in the mixture lies 29 meV per atom below a measured form, which is in space group Pbcm (COD 1522450).", "DFT often gives a metal weak moments that the real one lacks, so this one's may not be real."]}, "run_times": {"relaxation_and_ground_state": ["The learned potential PET-MAD, first guess at the structure, which DFT may not use (10 atoms): 12 s on 4 vCPUs (AMD EPYC).", "r²SCAN single point, 8 runs (10 atoms): from 9 s (180 k-points, light settings) to 23 s (500 k-points) on 4 vCPUs (AMD EPYC), summing to 2.0 min.", "r²SCAN single point, 7 runs (spin-polarised): from 10 s (10 atoms, 180 k-points, light settings) to 44 s (20 atoms, 250 k-points) on 16 vCPUs (AMD EPYC), summing to 2.1 min.", "r²SCAN relaxation, 6 runs: from 10 s (10 atoms, 500 k-points, 4 steps) to 51 s (20 atoms, 250 k-points, spin-polarised, 4 steps) on 16 vCPUs (AMD EPYC), summing to 1.9 min.", "r²SCAN single point with band energies (20 atoms, 250 k-points, bands at 88 k-points, spin-polarised): 78 s on 16 vCPUs (AMD EPYC).", "r²SCAN single point with density of states (20 atoms, 54 k-points, 432-point k-mesh for the density of states, spin-polarised): 31 s on 16 vCPUs (AMD EPYC).", "r²SCAN+SOC single point with density of states (20 atoms, 54 k-points, 432-point k-mesh for the density of states): 1.8 min on 16 vCPUs (AMD EPYC).", "Together these used 2.2 vCPU-hours."]}}